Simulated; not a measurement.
{"material": "amorphous Fe₆₇B₂₈C₅", "nominal_atomic_percent": {"B": 28.0, "C": 5.0, "Fe": 67.0}, "how_its_cells_were_made": "The learned potential PET-OMat-S 1.0 cooled 4 melts of about 100 atoms (starting temperature 2400 to 2500 K) at 66 to 69 K/ps, with its pressure corrected to DFT's, to 45% of their starting temperature, and then to 300 K in a few ps. VASP, in r²SCAN at one k-point, with collinear spin from a ferromagnetic start, then relaxed each glass's atoms and volume at 0 K. So fast a quench leaves more disorder than a real glass has, and the composition may really crystallise or unmix.", "cell": "Number 1 of 4. One cell's values scatter about the glass's.", "atoms_in_the_cell": {"B": 28, "C": 5, "Fe": 67}, "structure": {"method": "A learned potential's quench, relaxed in r²SCAN by VASP.", "cubic_cell_side_angstrom": 9.875, "positions_angstrom": {"B": [[2.85, 4.66, 1.79], [5.14, 7.91, 2.24], [9.76, 7.93, 3.74], [6.46, 9.28, 8.0], [8.96, 3.08, 1.35], [0.04, 3.58, 9.82], [4.75, 0.8, 5.67], [2.89, 9.53, 0.11], [5.68, 5.05, 7.68], [8.19, 6.77, 0.37], [9.6, 8.29, 5.47], [1.65, 0.77, 6.28], [3.74, 2.51, 8.24], [6.8, 0.78, 3.67], [0.02, 1.86, 2.43], [9.64, 6.73, 6.54], [0.64, 0.96, 7.98], [6.81, 7.15, 5.75], [3.37, 3.22, 4.42], [4.97, 3.1, 1.08], [7.72, 5.49, 2.96], [2.34, 4.05, 5.68], [1.71, 5.9, 1.89], [7.03, 2.51, 3.5], [5.29, 4.8, 0.74], [1.63, 8.87, 1.09], [9.6, 2.45, 8.32], [3.04, 5.68, 5.65]], "C": [[2.84, 5.69, 8.68], [6.76, 2.1, 7.94], [8.33, 0.18, 0.48], [2.97, 8.98, 3.88], [9.5, 2.71, 5.22]], "Fe": [[8.32, 7.38, 2.36], [1.06, 8.56, 7.13], [5.36, 1.47, 2.23], [5.23, 5.79, 5.82], [1.49, 5.76, 7.25], [5.66, 3.2, 6.57], [1.28, 2.55, 4.14], [0.93, 2.73, 6.68], [5.25, 2.38, 4.42], [8.25, 0.73, 8.24], [3.34, 2.77, 2.39], [6.23, 6.96, 3.74], [3.18, 9.27, 5.83], [6.38, 0.98, 9.77], [9.41, 4.54, 8.08], [9.76, 1.51, 0.3], [7.86, 1.47, 1.87], [4.62, 6.05, 9.16], [0.38, 7.23, 0.95], [6.86, 0.82, 5.97], [2.32, 7.61, 9.25], [0.22, 9.18, 9.33], [2.41, 5.0, 3.74], [8.83, 3.65, 3.38], [5.5, 8.61, 6.19], [7.64, 5.48, 6.79], [4.83, 4.64, 3.06], [9.6, 9.47, 2.06], [6.85, 3.79, 1.74], [1.34, 5.24, 9.79], [3.67, 9.23, 1.98], [3.63, 4.47, 7.36], [1.81, 7.79, 2.82], [4.91, 8.61, 9.66], [7.83, 8.93, 4.38], [8.88, 5.09, 1.06], [8.18, 2.85, 6.68], [5.16, 9.41, 3.92], [6.88, 4.35, 4.61], [0.16, 5.8, 3.17], [8.13, 8.34, 6.95], [3.25, 2.17, 6.23], [9.46, 0.55, 6.13], [3.42, 4.03, 9.87], [8.76, 1.34, 4.09], [9.41, 6.88, 8.61], [6.25, 7.16, 7.93], [3.54, 7.2, 7.11], [3.81, 7.17, 4.26], [3.2, 1.04, 4.03], [8.49, 6.52, 4.78], [3.83, 6.48, 1.65], [3.97, 1.42, 0.19], [2.71, 0.48, 8.12], [5.1, 0.97, 7.71], [1.05, 9.61, 4.38], [6.74, 9.16, 1.95], [5.53, 3.35, 8.95], [7.57, 8.49, 9.59], [0.05, 4.68, 5.51], [7.89, 3.0, 9.38], [1.1, 3.57, 1.78], [1.43, 7.02, 5.15], [1.76, 2.56, 9.03], [7.11, 5.26, 9.21], [1.85, 1.03, 1.64], [6.37, 6.43, 1.36]]}}, "density": {"method": "The volume that VASP's r²SCAN gave after the learned potential's quench.", "known_error": "Against 31 measured amorphous metals it was 3% high on average, and its root-mean-square error in a change was 9%.", "g_per_cm3": 7.08}}